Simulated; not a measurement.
{"formula": "LaY3Ni2", "space_group": "C2/m", "property": "electric field gradients and quadrupole couplings", "method": {"name": "r²SCAN", "program": "our DFT code", "known_error": "In our tests on 74 crystals, none a known magnet or with a U, 83 quadrupole couplings lay typically 10% from the measured ones, but small ones can be far off, and in four salts with nearly degenerate d orbitals Fe's Mössbauer splittings were mostly 1.6 to 3 times too large."}, "notes": ["The gradients are for atoms at rest. Vzz is the tensor's principal value of largest size. A coupling is the size of eQVzz/h, for the isotope's tabulated quadrupole moment Q (Stone, IAEA, INDC(NDS)-0833, 2021). A site's number counts its element's sites in the structure's order.", "The gradients are those of the magnetic state, whose order, uneven filling of the orbitals or slight distortion can give a site a gradient or an asymmetry that the structure's symmetry forbids. Where it makes a site's atoms differ, the largest is given. An NQR line leaves out the hyperfine field of that order, which would split it."], "caution": "Some of these results are doubtful; see the notes after them.", "values": {"sites": {"La": {"Vzz_1e21_V_per_m2": 8.22, "asymmetry": 0.99, "isotope": "139La", "quadrupole_coupling_size_MHz": 41.0, "highest_NQR_line_MHz": 7.85}, "Y1": {"Vzz_1e21_V_per_m2": 4.36, "asymmetry": 0.65}, "Y2": {"Vzz_1e21_V_per_m2": 3.47, "asymmetry": 0.85}, "Y3": {"Vzz_1e21_V_per_m2": 4.6, "asymmetry": 0.32}, "Ni1": {"Vzz_1e21_V_per_m2": 4.13, "asymmetry": 0.33, "isotope": "61Ni", "quadrupole_coupling_size_MHz": 16.2, "highest_NQR_line_MHz": 8.24}, "Ni2": {"Vzz_1e21_V_per_m2": -6.34, "asymmetry": 0.95, "isotope": "61Ni", "quadrupole_coupling_size_MHz": 24.9, "highest_NQR_line_MHz": 14.2}}}, "structure": {"cell": {"a": 16.618, "b": 3.886, "c": 11.957, "beta": 125.48}, "sites": [["La", "4i", 0.1558, 0, 0.255], ["Y", "4i", 0.1535, 0, 0.7511], ["Y", "4i", 0.4125, 0, 0.0595], ["Y", "4i", 0.4174, 0, 0.5501], ["Ni", "4i", 0.2335, 0, 0.0447], ["Ni", "4i", 0.2341, 0, 0.5529]], "relaxed_in": "r²SCAN", "starting_structure": "a calculated one from the Alexandria database"}, "ground_state": {"method": "r²SCAN", "program": "our DFT code", "energy_above_hull_meV_per_atom": 41, "magnetic_order": "ferromagnetic", "kind_of_order_is_decided_in_this_method": false}, "notes_on_the_results": {"notes": ["The gradient at Ni1 and Ni2 is less sure than the known error says. In our repeats of gradients over 0.3 × 10²¹ V/m² that passed our other checks, our DFT code's and VASP's sizes differed by over a quarter at 17 of 48 sites of Ni and 12 of 44 of Ir, against 4% of all others.", "At Y1, Y2, Y3, Ni1 and Ni2, a coarser mesh of k-points may change the gradient by up to a quarter, or by 0.04 × 10²¹ V/m² where it is small.", "Where the asymmetry is near 1, Vzz's sign and axis say little.", "The remaining notes are on the crystal's structure and ground state.", "The magnetic order is undecided, since a rougher run with opposed spins, which are slight within the atomic spheres, ended near or below parallel spins and wasn't followed up. DFT often gives a metal weak moments that the real one lacks, so this one's may not be real."]}, "run_times": {"this_property": ["Our DFT code, r²SCAN single point with electric field gradients, 2 runs (12 atoms, spin-polarised): 83 s (300 k-points) and 5.7 min (735 k-points) on 16 vCPUs (AMD EPYC)."]}}